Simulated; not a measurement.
{"material": "amorphous Ga₉₅In₅ oxide", "family": "amorphous oxide semiconductors", "design": {"base": "Ga", "second": "In", "second_percent": 5, "third": null, "third_percent": 0, "fourth": null, "fourth_percent": 0}, "nominal_atomic_percent": {"Ga": 38.0, "In": 2.0, "O": 60.0}, "method": "The learned potential PET-MAD-S 1.6 cooled 6 melts of about 100 atoms (starting temperature 2800 to 3300 K) at 61 to 72 K/ps, with its pressure corrected to DFT's, to 45% of their starting temperature, and then to 300 K in a few ps. r²SCAN+rVV10 then relaxed each glass's atoms and volume at 0 K. Springs kept the hot anions from pairing. So fast a quench leaves more disorder than a real glass has, and the composition may really crystallise or unmix. VASP then calculated the cells in r²SCAN+rVV10 at one k-point, without spin. A cell counts as relaxed if no force is over 0.15 eV/Å. A learned potential proposes how the ions follow a strain or a field, and directions in which it slides are pinned. That can leave one cell's modulus a fifth too high. The moduli are Voigt's averages, an upper bound. Neighbours are counted within 1.32 times the cation's usual distance to its three nearest anions, and their means are over the cations. The mean bond length averages each kind of bond's median. The formation energy is from the elements' crystals and molecules, whose runs had their own cutoff and k-meshes, with no correction. The electrons' responses are plain r²SCAN's. The spectrum is of independent electrons on a finer mesh, with the empty bands raised by HSE06's shift. Tauc's line is fitted where α is 30,000 to 200,000 per cm, and no gap is given where it ends well below the cells' lowest transitions. The index is at 633 nm, from ε∞ in a finite field, with that spectrum's dispersion.", "check_against_measurements": {"summary": "Against measurements on dense films and bulk glasses of oxides and oxynitrides, this method's mean error, and its root-mean-square error in a change, were: density 1% low and 5% (45 cases); Young's modulus 18% low and 21% (29 cases); index 1% high and 3% (34 cases); dielectric constant κ 3% low and 37% (76 cases); Tauc gap 13% low and 23% (31 cases, and 1 with no value). Over amorphous materials of all sorts, they were 1% high and 2% for 50 bond lengths, and 1% high and 13% for 53 coordination numbers. No formation energy or thermal conductivity was compared.", "properties": {"density": {"bar": "met", "least_change_taken_as_resolved": "12%"}, "Young's modulus": {"bar": "missed, with an error in a change of 21% (23% among films), against a bar of 11% and 64% for predicting no change", "least_change_taken_as_resolved": "26%"}, "refractive index": {"bar": "missed, with an error in a change of 4.1% among films, against a bar of 3.5% and 19% for predicting no change", "least_change_taken_as_resolved": "7%"}, "dielectric constant κ": {"bar": "missed, with an error in a change of 37% (45% among films), against a bar of 15% and 90% for predicting no change", "least_change_taken_as_resolved": "57%"}, "mean bond length": {"bar": "missed, with an error in a change of 2.7% among films, against a bar of 2% and 22% for predicting no change", "least_change_taken_as_resolved": "4%"}, "mean coordination number": {"bar": "missed, with an error in a change of 13% (15% among films), against a bar of 10% and 69% for predicting no change", "least_change_taken_as_resolved": "17%"}}}, "density_g_per_cm3": {"mean": 5.361, "standard_error": 0.089, "cells": 6}, "youngs_modulus_gpa": {"mean": 122.176, "standard_error": 6.023, "cells": 6}, "refractive_index": {"mean": 1.907, "standard_error": 0.016, "cells": 4}, "static_dielectric_constant": {"mean": 11.208, "standard_error": 0.553, "cells": 4}, "mean_coordination": {"mean": 4.667, "standard_error": 0.054, "cells": 6}, "mean_bond_length_angstrom": {"mean": 1.908, "standard_error": 0.003, "cells": 6}, "formation_energy_ev_per_atom": {"mean": -1.993, "standard_error": 0.005, "cells": 6}, "reuss_lower_bound_on_youngs_modulus_gpa": 115.284, "neighbours": {"Ga": {"O": {"number": 4.605, "median_distance_angstrom": 1.893}}, "In": {"O": {"number": 5.833, "median_distance_angstrom": 2.138}}, "O": {"Ga": {"number": 2.917, "median_distance_angstrom": 1.893}, "In": {"number": 0.194, "median_distance_angstrom": 2.138}}}, "notes_on_the_results": {"remarks": ["HSE06's highest filled and lowest empty levels at Γ, which may be a defect's, lie 3.34, 3.35, 3.45, 3.23 eV apart in the cells. It puts the six levels on each side of the gap 1.23 eV further apart, on average, than r²SCAN does.", "No Tauc gap is given, since the fitted line ends below the cells' lowest transitions.", "The cells' own indices are 1.896, 1.948, 1.870, 1.913, and those cells' mean density is 5.360 g/cm³."]}, "run_times": ["melt and quench on the learned potential PET-MAD-S 1.6 (with VASP's single points, to correct its pressure), 6 runs (100 atoms): 2,442 to 5,435 s each on 16 vCPUs (AMD EPYC, Intel Xeon).", "r²SCAN+rVV10 relaxation in VASP, 6 runs (100 atoms): 579 to 6,853 s each on 16 vCPUs (AMD EPYC, Intel Xeon).", "r²SCAN response to a field in VASP, 4 runs (100 atoms): 1,282 to 3,383 s each on 16 vCPUs (AMD EPYC, Intel Xeon).", "r²SCAN+rVV10 force constants in VASP, 4 runs (100 atoms): 1,182 to 1,715 s each on 16 vCPUs (AMD EPYC, Intel Xeon).", "r²SCAN+rVV10 elastic constants in VASP, 6 runs (100 atoms): 1,715 to 4,396 s each on 16 vCPUs (AMD EPYC).", "HSE06 levels in VASP, 4 runs (100 atoms): 382 to 957 s each on 16 vCPUs (AMD EPYC).", "r²SCAN optical spectrum in VASP, 4 runs (100 atoms): 1,150 to 6,360 s each on 16 vCPUs (AMD EPYC, Intel Xeon)."]}